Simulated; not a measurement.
{"formula": "Li2Mo4O13", "space_group": "P-1", "property": "refractive index and optical absorption", "method": {"name": "r²SCAN by independent particles, moved to HSE06's gap, without excitons, local fields, phonons or spin–orbit coupling", "program": "dft", "known_error": "In our tests on 54 crystals with direct gaps over 1.2 eV, it missed the refractive index measured below the gap by 3% on average, while Abbe numbers were about a quarter too high, and absorption near the edge was often only half the measured."}, "notes": ["The onsets share the error of HSE06's gap. In our tests on 25 oxides of early transition metals to which it gave 2 to 4 eV, HSE06 missed the measured gap, mostly an edge of absorption, by 0.4 eV on average, and was usually too wide.", "The remaining notes are on the crystal's structure and ground state.", "The gap in r²SCAN is typically 20 to 30% too narrow, by our tests."], "structure": {"cell": {"a": 8.239, "b": 8.572, "c": 11.46, "alpha": 96, "beta": 109.55, "gamma": 95.28}, "sites": [["Li", "2i", 0.1964, 0.4854, 0.0001], ["Li", "2i", 0.282, 0.1201, 0.625], ["Li", "2i", 0.3227, 0.9192, 0.3694], ["Mo", "2i", 0.0092, 0.4185, 0.6366], ["Mo", "2i", 0.0357, 0.2082, 0.3599], ["Mo", "2i", 0.1475, 0.8412, 0.0306], ["Mo", "2i", 0.3548, 0.7707, 0.6344], ["Mo", "2i", 0.3833, 0.5623, 0.3619], ["Mo", "2i", 0.4548, 0.1777, 0.9646], ["O", "1a", 0, 0, 0], ["O", "2i", -0.001, 0.328, 0.0046], ["O", "2i", 0.0459, 0.8249, 0.7999], ["O", "2i", 0.0902, 0.4333, 0.7934], ["O", "2i", 0.108, 0.271, 0.5786], ["O", "2i", 0.1242, 0.6008, 0.6], ["O", "2i", 0.1696, 0.4109, 0.3834], ["O", "2i", 0.1629, 0.8914, 0.6116], ["O", "2i", 0.1827, 0.0773, 0.4059], ["O", "2i", 0.2271, 0.8738, 0.1905], ["O", "2i", 0.221, 0.7006, 0.409], ["O", "2i", 0.2981, 0.5181, 0.2049], ["O", "2i", 0.3181, 0.7109, -0.0009], ["O", "2i", 0.35, 0.9971, 0.0067], ["O", "2i", 0.3519, 0.3291, 0.002], ["O", "2i", 0.3762, 0.1437, 0.8044], ["O", "2i", 0.4312, 0.7789, 0.7916], ["O", "2i", 0.464, 0.5917, 0.5853], ["O", "2i", 0.4724, 0.2702, 0.6133], ["O", "2i", 0.4742, 0.9222, 0.5994]], "relaxed_in": "r²SCAN", "starting_structure": "a calculated one from the Materials Project"}, "values": {"refractive_index_at_long_wavelengths": 2.11, "electronic_permittivity": 4.46, "refractive_index_at_589_nm": 2.18, "refractive_index_at_589_nm_by_polarisation": {"at 5° from a": 2.14, "at 30° from c": 2.19, "at 28° from b": 2.22}, "birefringence_at_long_wavelengths": 0.067, "birefringence_at_589_nm": 0.074, "abbe_number": 22, "onset_of_direct_absorption_at_1_per_μm_eV": 4.12, "onset_above_band_gap_eV": 0.55, "onset_of_direct_absorption_at_10_per_μm_eV": 4.6, "direct_absorption_at_589_nm_per_μm": 0, "efficiency_of_an_ideal_solar_cell_0.5_μm_thick_by_direct_absorption_percent": 0.1}, "ground_state": {"method": "r²SCAN", "program": "dft", "energy_above_hull_meV_per_atom": 9, "magnetic_order": "none"}, "notes_on_the_results": {"notes": ["Every transition is moved up by 1.04 eV, which makes the least direct gap 3.59 eV, as in HSE06. That is also its band gap, to within 0.02 eV.", "The transition across r²SCAN's least direct gap, at Γ, is forbidden or nearly so: its Kane energy 2|p|²/m is under 0.01 eV. The first transition at that point whose mean Kane energy is 1 eV or more lies 1.81 eV higher.", "Direct absorption that is under 1 per μm, but can still matter in a thick piece, begins at the least direct gap of 3.59 eV.", "Some polarisation reaches 1 per μm at 3.96 eV, and at 4.30 eV all of them do, a spread of 0.35 eV. The first polarisation lies at 38° from c and the last at 41° from a, 87° apart. In between, the strongest absorption falls back to 1.0 per μm, at 4.07 eV.", "Up to 11 eV, the mean ε₂, smoothed by 0.1 eV, has peaks of 7.8 at 6.1 eV and 5.5 at 9.7 eV."]}, "run_times": {"this_property": ["HSE06 single point with band energies (57 atoms, 12 k-points, bands at 6 k-points): 71 s on 32 vCPUs (AMD EPYC).", "r²SCAN single point with independent-particle optics (57 atoms, 24 k-points, 12-point k-mesh for the optics, 433 bands, k·p interpolation between the k-points): 93 s on 16 vCPUs (AMD EPYC).", "r²SCAN single point with independent-particle optics (57 atoms, 24 k-points, 1 k-point for the optics, 147 empty bands): 64 s on 16 vCPUs (AMD EPYC).", "Together these used 80 vCPU-minutes."]}}